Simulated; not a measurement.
{"series": "Guests in place of Mo at 0.0 and 4.6 Å in Mo(100)", "what_changes": "the guest", "about": "These values are gathered from the members' own records, and the series may have further members that aren't given here. A pair of members is compared in the methods that have both. The methods disagree on it if two put it in opposite orders, each by more than any stated margin, and it's otherwise too close to tell if one is within that margin. Signs are counted likewise. A percentage is null where the mean size is within the margin. Agreement between methods doesn't show that they're right.", "quantities": [{"quantity": "the formation energy at the inner site, in eV", "methods_and_checks": ["Plane-wave PAW DFT in VASP 6.6.1, with its usual datasets at 450 eV. rev-vdW-DF2 made the structures, from the proposals of the learned potential PET-MAD. RPBE, BEEF-vdW and r²SCAN+rVV10 are single points on those, with all lengths scaled to each one's own lattice. The face is an ideal one, in a small cell with no other defect, and energies are electronic unless they say otherwise. The outer site is that element's outermost, and the inner one the deepest that was calculated on the same sublattice, each with its depth under the face's outermost atoms. B, C, N, O, P, S, the halogens, Ga, As, In and Sb are counted from their hydrides less H2, H from H2, Mn from its free atom, and the rest from their solids. Our check against measurements, mostly quoted ones, had only lone atoms in pure metals, with no halogen and only two on a lattice site. It added the interstitials' zero-point energies. For the deepest H's energy against the enthalpy of solution in the bulk, in 14 cases (H), rev-vdW-DF2 was off by a mean 0.11 eV (24% of their mean size), and by 21% in the changes between them, which met our mark. The first figure is 42% in RPBE, 52% in BEEF-vdW and 23% in r²SCAN+rVV10. For the face's state against the deepest, beside the enthalpy of segregation, in 15 cases (C, S, Si and H), rev-vdW-DF2 was off by a mean 0.29 eV (23% of their mean size), and by 56% in the changes between them, which missed our mark. The first figure is 25% in RPBE, 25% in BEEF-vdW and 30% in r²SCAN+rVV10. Those on a lattice site were off by 0.70 eV (50%) and 0.75 eV (79%), against measurements that we had marked beforehand as weak."], "members": [{"member": "H", "note": "At 0.0 Å the guest lies 1.5 Å off the site, at the side of the vacancy, whose own cost these energies include. At 4.6 Å the guest lies 1.2 Å off the site, at the side of the vacancy, whose own cost these energies include. The state at 0.0 Å isn't the lowest that was found. A structure with the guest over 2.4 Å from the site lies 0.16 eV lower, in rev-vdW-DF2 on the structures' mesh, and such structures weren't sought for themselves. The state at 1.4 Å isn't the lowest that was found. A structure with one of the film's atoms moved by over 1.5 Å lies 1.57 eV lower, in rev-vdW-DF2 on the structures' mesh, and such structures weren't sought for themselves.", "rev-vdW-DF2": 2.91, "RPBE": 2.92, "BEEF-vdW": 3.12, "r²SCAN+rVV10": 3.12}, {"member": "B", "note": "The state at 0.0 Å may be a magnet, as its test with spin gave no usable energy. The state at 1.4 Å has a whole plane of the film shifted sideways by 0.3 Å, so its energy may depend on the slab's size.", "rev-vdW-DF2": 1.21, "RPBE": 1.47, "BEEF-vdW": 1.45, "r²SCAN+rVV10": 1.45}, {"member": "C", "note": "At 0.0 Å the guest lies 1.0 Å off the site, beside or over the vacancy, rather than in it. At 4.6 Å the guest lies 1.4 Å off the site, beside or over the vacancy, rather than in it. The state at 0.0 Å isn't the lowest that was found. A structure with the guest over 2.4 Å from the site lies 0.24 eV lower, in rev-vdW-DF2 on the structures' mesh, and such structures weren't sought for themselves. The state at 1.4 Å isn't the lowest that was found. A structure with one of the film's atoms moved by over 1.5 Å lies 0.20 eV lower, in rev-vdW-DF2 on the structures' mesh, and such structures weren't sought for themselves.", "rev-vdW-DF2": 3.62, "RPBE": 3.97, "BEEF-vdW": 3.87, "r²SCAN+rVV10": 4.17}, {"member": "N", "note": "At 0.0 Å the guest lies 1.1 Å off the site, beside or over the vacancy, rather than in it. At 4.6 Å the guest lies 1.5 Å off the site, beside or over the vacancy, rather than in it. The state at 0.0 Å isn't the lowest that was found. A structure with the guest over 2.4 Å from the site lies 0.69 eV lower, in rev-vdW-DF2 on the structures' mesh, and such structures weren't sought for themselves. The state at 1.4 Å isn't the lowest that was found. A structure with one of the film's atoms moved by over 1.5 Å lies 0.79 eV lower, in rev-vdW-DF2 on the structures' mesh, and such structures weren't sought for themselves.", "rev-vdW-DF2": 2.24, "RPBE": 2.76, "BEEF-vdW": 2.65, "r²SCAN+rVV10": 2.72}, {"member": "F", "note": "At 0.0 Å the guest lies 1.5 Å off the site, beside or over the vacancy, rather than in it. At 4.6 Å the guest lies 1.0 Å off the site, beside or over the vacancy, rather than in it. The state at 0.0 Å isn't the lowest that was found. A structure with the guest over 2.4 Å from the site lies 0.90 eV lower, in rev-vdW-DF2 on the structures' mesh, and such structures weren't sought for themselves. The state at 1.4 Å isn't the lowest that was found. A structure with one of the film's atoms moved by over 1.5 Å lies 4.70 eV lower, in rev-vdW-DF2 on the structures' mesh, and such structures weren't sought for themselves.", "rev-vdW-DF2": 4.02, "RPBE": 4.42, "BEEF-vdW": 4.19, "r²SCAN+rVV10": 4.14}, {"member": "Mg", "note": "The state at 4.6 Å may be a magnet, as its test with spin gave no usable energy.", "rev-vdW-DF2": 1.25, "RPBE": 1.25, "BEEF-vdW": 1.24, "r²SCAN+rVV10": 1.35}, {"member": "Al", "rev-vdW-DF2": -0.09}, {"member": "Si", "rev-vdW-DF2": -0.06, "RPBE": -0.07, "BEEF-vdW": -0.09}, {"member": "P", "note": "The state at 0.0 Å isn't the lowest that was found. A structure with the guest over 2.4 Å from the site lies 0.22 eV lower, in rev-vdW-DF2 on the structures' mesh, and such structures weren't sought for themselves.", "rev-vdW-DF2": 0.1}, {"member": "S", "note": "The state at 0.0 Å may be a magnet, as its test with spin gave no usable energy. The state at 0.0 Å isn't the lowest that was found. A structure with the guest over 2.4 Å from the site lies 0.97 eV lower, in rev-vdW-DF2 on the structures' mesh, and such structures weren't sought for themselves. The state at 1.4 Å isn't the lowest that was found. A structure with one of the film's atoms moved by over 1.5 Å lies 3.61 eV lower, in rev-vdW-DF2 on the structures' mesh, and such structures weren't sought for themselves.", "rev-vdW-DF2": 1.47, "RPBE": 2.19, "BEEF-vdW": 1.84, "r²SCAN+rVV10": 1.91}, {"member": "Cl", "note": "At 0.0 Å the guest lies 1.4 Å off the site, beside or over the vacancy, rather than in it. The state at 0.0 Å may be a magnet, as its test with spin gave no usable energy. The state at 0.0 Å isn't the lowest that was found. A structure with the guest over 2.4 Å from the site lies 0.72 eV lower, in rev-vdW-DF2 on the structures' mesh, and such structures weren't sought for themselves.", "rev-vdW-DF2": 3.95, "RPBE": 4.69, "BEEF-vdW": 4.38, "r²SCAN+rVV10": 4.48}, {"member": "Sc", "note": "The state at 0.0 Å may be a magnet, as its test with spin gave no usable energy.", "r²SCAN+rVV10": 0.5}, {"member": "Ti", "note": "The state at 0.0 Å has a whole plane of the film shifted sideways by 0.3 Å, so its energy may depend on the slab's size."}, {"member": "Ni", "note": "The state at 4.6 Å may be a magnet, as its test with spin gave no usable energy."}, {"member": "Cu", "note": "The state at 0.0 Å may be a magnet, as its test with spin gave no usable energy.", "rev-vdW-DF2": 1.29, "RPBE": 1.27, "BEEF-vdW": 1.3, "r²SCAN+rVV10": 1.4}, {"member": "Zn"}, {"member": "Ga", "rev-vdW-DF2": -1.19, "BEEF-vdW": -1.05, "r²SCAN+rVV10": -1.32}, {"member": "Ge", "note": "The state at 1.4 Å may be a magnet, as its test with spin gave no usable energy."}, {"member": "As", "note": "The state at 0.0 Å may be a magnet, as its test with spin gave no usable energy. The state at 0.0 Å isn't the lowest that was found. A structure with the guest over 2.4 Å from the site lies 0.11 eV lower, in rev-vdW-DF2 on the structures' mesh, and such structures weren't sought for themselves.", "rev-vdW-DF2": -0.08, "BEEF-vdW": 0.08}, {"member": "Br", "rev-vdW-DF2": 3.85, "RPBE": 4.61, "BEEF-vdW": 4.27, "r²SCAN+rVV10": 4.43}, {"member": "Zr"}, {"member": "Nb", "note": "The state at 0.0 Å has a whole plane of the film shifted sideways by 0.3 Å, so its energy may depend on the slab's size."}, {"member": "Ru", "rev-vdW-DF2": 0.4}, {"member": "Rh", "r²SCAN+rVV10": 0.4}, {"member": "Pd", "r²SCAN+rVV10": 0.9}, {"member": "Ag", "note": "The state at 1.4 Å may be a magnet, as its test with spin gave no usable energy.", "rev-vdW-DF2": 2.0, "RPBE": 2.11, "BEEF-vdW": 2.17, "r²SCAN+rVV10": 2.17}, {"member": "In"}, {"member": "Sn", "rev-vdW-DF2": 1.05, "RPBE": 1.15, "BEEF-vdW": 1.08, "r²SCAN+rVV10": 0.96}, {"member": "Sb", "RPBE": 0.2}, {"member": "Hf", "note": "The state at 1.4 Å may be a magnet, as its test with spin gave no usable energy.", "rev-vdW-DF2": -0.09, "RPBE": 0.0, "BEEF-vdW": -0.06, "r²SCAN+rVV10": -0.05}, {"member": "Ta"}, {"member": "W", "note": "The state at 0.0 Å has a whole plane of the film shifted sideways by 0.3 Å, so its energy may depend on the slab's size.", "rev-vdW-DF2": 0.02, "RPBE": 0.02, "BEEF-vdW": 0.02, "r²SCAN+rVV10": 0.02}, {"member": "Ir", "rev-vdW-DF2": 0.06, "RPBE": 0.08, "BEEF-vdW": 0.08, "r²SCAN+rVV10": 0.04}, {"member": "Pt"}]}, {"quantity": "the energy at the outer site over that at the inner, in eV", "methods_and_checks": ["Plane-wave PAW DFT in VASP 6.6.1, with its usual datasets at 450 eV. rev-vdW-DF2 made the structures, from the proposals of the learned potential PET-MAD. RPBE, BEEF-vdW and r²SCAN+rVV10 are single points on those, with all lengths scaled to each one's own lattice. The face is an ideal one, in a small cell with no other defect, and energies are electronic unless they say otherwise. The outer site is that element's outermost, and the inner one the deepest that was calculated on the same sublattice, each with its depth under the face's outermost atoms. B, C, N, O, P, S, the halogens, Ga, As, In and Sb are counted from their hydrides less H2, H from H2, Mn from its free atom, and the rest from their solids. Our check against measurements, mostly quoted ones, had only lone atoms in pure metals, with no halogen and only two on a lattice site. It added the interstitials' zero-point energies. For the deepest H's energy against the enthalpy of solution in the bulk, in 14 cases (H), rev-vdW-DF2 was off by a mean 0.11 eV (24% of their mean size), and by 21% in the changes between them, which met our mark. The first figure is 42% in RPBE, 52% in BEEF-vdW and 23% in r²SCAN+rVV10. For the face's state against the deepest, beside the enthalpy of segregation, in 15 cases (C, S, Si and H), rev-vdW-DF2 was off by a mean 0.29 eV (23% of their mean size), and by 56% in the changes between them, which missed our mark. The first figure is 25% in RPBE, 25% in BEEF-vdW and 30% in r²SCAN+rVV10. Those on a lattice site were off by 0.70 eV (50%) and 0.75 eV (79%), against measurements that we had marked beforehand as weak."], "members": [{"member": "H", "note": "At 0.0 Å the guest lies 1.5 Å off the site, at the side of the vacancy, whose own cost these energies include. At 4.6 Å the guest lies 1.2 Å off the site, at the side of the vacancy, whose own cost these energies include. The state at 0.0 Å isn't the lowest that was found. A structure with the guest over 2.4 Å from the site lies 0.16 eV lower, in rev-vdW-DF2 on the structures' mesh, and such structures weren't sought for themselves. The state at 1.4 Å isn't the lowest that was found. A structure with one of the film's atoms moved by over 1.5 Å lies 1.57 eV lower, in rev-vdW-DF2 on the structures' mesh, and such structures weren't sought for themselves.", "rev-vdW-DF2": -3.0, "RPBE": -2.91, "BEEF-vdW": -3.06, "r²SCAN+rVV10": -3.22}, {"member": "B", "note": "The state at 0.0 Å may be a magnet, as its test with spin gave no usable energy. The state at 1.4 Å has a whole plane of the film shifted sideways by 0.3 Å, so its energy may depend on the slab's size.", "rev-vdW-DF2": -2.79, "RPBE": -2.79, "BEEF-vdW": -2.82, "r²SCAN+rVV10": -3.04}, {"member": "C", "note": "At 0.0 Å the guest lies 1.0 Å off the site, beside or over the vacancy, rather than in it. At 4.6 Å the guest lies 1.4 Å off the site, beside or over the vacancy, rather than in it. The state at 0.0 Å isn't the lowest that was found. A structure with the guest over 2.4 Å from the site lies 0.24 eV lower, in rev-vdW-DF2 on the structures' mesh, and such structures weren't sought for themselves. The state at 1.4 Å isn't the lowest that was found. A structure with one of the film's atoms moved by over 1.5 Å lies 0.20 eV lower, in rev-vdW-DF2 on the structures' mesh, and such structures weren't sought for themselves.", "rev-vdW-DF2": -2.75, "RPBE": -2.72, "BEEF-vdW": -2.86, "r²SCAN+rVV10": -3.13}, {"member": "N", "note": "At 0.0 Å the guest lies 1.1 Å off the site, beside or over the vacancy, rather than in it. At 4.6 Å the guest lies 1.5 Å off the site, beside or over the vacancy, rather than in it. The state at 0.0 Å isn't the lowest that was found. A structure with the guest over 2.4 Å from the site lies 0.69 eV lower, in rev-vdW-DF2 on the structures' mesh, and such structures weren't sought for themselves. The state at 1.4 Å isn't the lowest that was found. A structure with one of the film's atoms moved by over 1.5 Å lies 0.79 eV lower, in rev-vdW-DF2 on the structures' mesh, and such structures weren't sought for themselves.", "rev-vdW-DF2": -2.78, "RPBE": -2.76, "BEEF-vdW": -2.92, "r²SCAN+rVV10": -3.14}, {"member": "F", "note": "At 0.0 Å the guest lies 1.5 Å off the site, beside or over the vacancy, rather than in it. At 4.6 Å the guest lies 1.0 Å off the site, beside or over the vacancy, rather than in it. The state at 0.0 Å isn't the lowest that was found. A structure with the guest over 2.4 Å from the site lies 0.90 eV lower, in rev-vdW-DF2 on the structures' mesh, and such structures weren't sought for themselves. The state at 1.4 Å isn't the lowest that was found. A structure with one of the film's atoms moved by over 1.5 Å lies 4.70 eV lower, in rev-vdW-DF2 on the structures' mesh, and such structures weren't sought for themselves.", "rev-vdW-DF2": -4.51, "RPBE": -4.59, "BEEF-vdW": -4.65, "r²SCAN+rVV10": -4.71}, {"member": "Mg", "note": "The state at 4.6 Å may be a magnet, as its test with spin gave no usable energy.", "rev-vdW-DF2": -2.64, "RPBE": -2.45, "BEEF-vdW": -2.49, "r²SCAN+rVV10": -2.72}, {"member": "Al", "rev-vdW-DF2": -1.53, "RPBE": -1.36, "BEEF-vdW": -1.36, "r²SCAN+rVV10": -1.45}, {"member": "Si", "rev-vdW-DF2": -1.58, "RPBE": -1.49, "BEEF-vdW": -1.48, "r²SCAN+rVV10": -1.59}, {"member": "P", "note": "The state at 0.0 Å isn't the lowest that was found. A structure with the guest over 2.4 Å from the site lies 0.22 eV lower, in rev-vdW-DF2 on the structures' mesh, and such structures weren't sought for themselves.", "rev-vdW-DF2": -2.51, "RPBE": -2.55, "BEEF-vdW": -2.55, "r²SCAN+rVV10": -2.75}, {"member": "S", "note": "The state at 0.0 Å may be a magnet, as its test with spin gave no usable energy. The state at 0.0 Å isn't the lowest that was found. A structure with the guest over 2.4 Å from the site lies 0.97 eV lower, in rev-vdW-DF2 on the structures' mesh, and such structures weren't sought for themselves. The state at 1.4 Å isn't the lowest that was found. A structure with one of the film's atoms moved by over 1.5 Å lies 3.61 eV lower, in rev-vdW-DF2 on the structures' mesh, and such structures weren't sought for themselves.", "rev-vdW-DF2": -3.63, "RPBE": -3.72, "BEEF-vdW": -3.76, "r²SCAN+rVV10": -4.09}, {"member": "Cl", "note": "At 0.0 Å the guest lies 1.4 Å off the site, beside or over the vacancy, rather than in it. The state at 0.0 Å may be a magnet, as its test with spin gave no usable energy. The state at 0.0 Å isn't the lowest that was found. A structure with the guest over 2.4 Å from the site lies 0.72 eV lower, in rev-vdW-DF2 on the structures' mesh, and such structures weren't sought for themselves.", "rev-vdW-DF2": -5.1, "RPBE": -5.29, "BEEF-vdW": -5.33, "r²SCAN+rVV10": -5.63}, {"member": "Sc", "note": "The state at 0.0 Å may be a magnet, as its test with spin gave no usable energy.", "rev-vdW-DF2": -2.11, "RPBE": -2.07, "BEEF-vdW": -2.02, "r²SCAN+rVV10": -2.31}, {"member": "Ti", "note": "The state at 0.0 Å has a whole plane of the film shifted sideways by 0.3 Å, so its energy may depend on the slab's size.", "rev-vdW-DF2": -0.48, "RPBE": -0.44, "BEEF-vdW": -0.44, "r²SCAN+rVV10": -0.5}, {"member": "Ni", "note": "The state at 4.6 Å may be a magnet, as its test with spin gave no usable energy.", "rev-vdW-DF2": -1.68, "RPBE": -1.64, "BEEF-vdW": -1.66, "r²SCAN+rVV10": -1.64}, {"member": "Cu", "note": "The state at 0.0 Å may be a magnet, as its test with spin gave no usable energy.", "rev-vdW-DF2": -1.92, "RPBE": -1.88, "BEEF-vdW": -1.92, "r²SCAN+rVV10": -1.87}, {"member": "Zn", "rev-vdW-DF2": -2.04, "RPBE": -1.98, "BEEF-vdW": -2.03, "r²SCAN+rVV10": -1.95}, {"member": "Ga", "rev-vdW-DF2": -2.0, "RPBE": -1.91, "BEEF-vdW": -1.95, "r²SCAN+rVV10": -1.91}, {"member": "Ge", "note": "The state at 1.4 Å may be a magnet, as its test with spin gave no usable energy.", "rev-vdW-DF2": -2.2, "RPBE": -2.11, "BEEF-vdW": -2.15, "r²SCAN+rVV10": -2.16}, {"member": "As", "note": "The state at 0.0 Å may be a magnet, as its test with spin gave no usable energy. The state at 0.0 Å isn't the lowest that was found. A structure with the guest over 2.4 Å from the site lies 0.11 eV lower, in rev-vdW-DF2 on the structures' mesh, and such structures weren't sought for themselves.", "rev-vdW-DF2": -2.76, "RPBE": -2.75, "BEEF-vdW": -2.76, "r²SCAN+rVV10": -2.93}, {"member": "Zr", "rev-vdW-DF2": -1.48, "RPBE": -1.41, "BEEF-vdW": -1.4, "r²SCAN+rVV10": -1.62}, {"member": "Nb", "note": "The state at 0.0 Å has a whole plane of the film shifted sideways by 0.3 Å, so its energy may depend on the slab's size.", "rev-vdW-DF2": -0.29, "RPBE": -0.26}, {"member": "Ru", "rev-vdW-DF2": -0.83, "RPBE": -0.85, "r²SCAN+rVV10": -0.71}, {"member": "Rh", "rev-vdW-DF2": -1.48, "RPBE": -1.52, "BEEF-vdW": -1.54, "r²SCAN+rVV10": -1.45}, {"member": "Pd", "rev-vdW-DF2": -2.06, "RPBE": -2.11, "BEEF-vdW": -2.15, "r²SCAN+rVV10": -2.06}, {"member": "Ag", "note": "The state at 1.4 Å may be a magnet, as its test with spin gave no usable energy.", "rev-vdW-DF2": -2.67, "RPBE": -2.75, "BEEF-vdW": -2.8, "r²SCAN+rVV10": -2.66}, {"member": "In", "rev-vdW-DF2": -3.03, "RPBE": -2.96, "BEEF-vdW": -3.0, "r²SCAN+rVV10": -2.95}, {"member": "Sn", "rev-vdW-DF2": -3.04, "RPBE": -2.93, "BEEF-vdW": -2.96, "r²SCAN+rVV10": -2.97}, {"member": "Sb", "rev-vdW-DF2": -3.27, "RPBE": -3.15, "BEEF-vdW": -3.15, "r²SCAN+rVV10": -3.26}, {"member": "Hf", "note": "The state at 1.4 Å may be a magnet, as its test with spin gave no usable energy.", "rev-vdW-DF2": -1.1, "RPBE": -1.05, "BEEF-vdW": -1.01, "r²SCAN+rVV10": -1.12}, {"member": "Ta", "rev-vdW-DF2": -0.01, "RPBE": 0.03, "BEEF-vdW": 0.07, "r²SCAN+rVV10": 0.0}, {"member": "W", "note": "The state at 0.0 Å has a whole plane of the film shifted sideways by 0.3 Å, so its energy may depend on the slab's size.", "BEEF-vdW": 0.4}, {"member": "Ir", "rev-vdW-DF2": -1.1, "RPBE": -1.15, "BEEF-vdW": -1.17, "r²SCAN+rVV10": -1.04}, {"member": "Pt", "rev-vdW-DF2": -1.77, "RPBE": -1.83, "BEEF-vdW": -1.86, "r²SCAN+rVV10": -1.76}]}]}